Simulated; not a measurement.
{"material": "amorphous Si₇₆N₂₄ at 2.488 g/cm³", "nominal_atomic_percent": {"N": 24.0, "Si": 76.0}, "how_its_cells_were_made": "Learned potentials (NEPs) cooled 6 melts of about 100 atoms (starting temperature 2900 to 3400 K) at 5 to 22 K/ps, at the stated density. Of several coolings of each, the amorphous one of lowest energy was annealed by the learned potential PET-MAD. The amorphous ones were 6 from NEP89. VASP, in r²SCAN+rVV10 without spin, then relaxed each glass's atoms at 0 K. Springs hindered gas molecules from forming while it was hot. The density is an input. So fast a quench leaves far more dangling bonds than a real film has, and the composition may really crystallise or unmix.", "cell": "Number 4 of 6. One cell's values scatter about the glass's.", "atoms_in_the_cell": {"N": 24, "Si": 76}, "structure": {"method": "A learned potential's quench, last relaxed in r²SCAN+rVV10 by our DFT code.", "cubic_cell_side_angstrom": 11.814, "positions_angstrom": {"N": [[0.17, 1.59, 5.55], [6.82, 0.38, 3.59], [9.7, 11.4, 2.36], [9.39, 9.43, 4.36], [4.81, 2.32, 3.55], [2.61, 5.4, 6.78], [11.64, 1.55, 2.7], [8.84, 2.21, 2.71], [2.27, 0.75, 3.76], [0.5, 3.52, 7.58], [6.5, 2.05, 1.25], [5.02, 4.61, 5.15], [11.74, 11.01, 4.33], [9.69, 2.77, 6.7], [10.05, 4.99, 8.48], [2.71, 2.89, 5.52], [10.03, 2.47, 9.5], [7.3, 2.68, 5.01], [2.3, 3.29, 2.6], [6.9, 4.26, 2.78], [8.65, 3.81, 0.31], [10.53, 0.33, 7.64], [9.94, 1.41, 0.29], [9.37, 0.55, 4.92]], "Si": [[1.37, 2.32, 6.57], [9.58, 0.81, 9.05], [5.19, 9.73, 0.18], [8.49, 5.49, 11.53], [1.83, 6.33, 3.75], [0.37, 3.41, 11.73], [7.2, 1.06, 8.51], [0.16, 11.07, 7.71], [3.72, 4.09, 6.29], [8.53, 5.76, 5.32], [6.28, 10.93, 4.69], [8.19, 3.58, 6.22], [5.34, 1.74, 9.76], [8.41, 8.79, 9.9], [0.56, 0.77, 4.07], [2.14, 7.97, 0.35], [7.69, 9.06, 4.5], [2.96, 6.85, 5.82], [0.43, 9.63, 9.54], [4.19, 9.81, 4.21], [7.46, 9.1, 0.42], [1.24, 9.94, 1.32], [3.08, 2.33, 3.85], [10.67, 6.67, 0.18], [1.21, 5.14, 7.82], [4.94, 7.78, 3.25], [10.11, 5.99, 2.54], [10.58, 3.41, 8.1], [6.08, 11.41, 7.02], [7.78, 3.13, 1.7], [5.97, 3.51, 4.14], [7.06, 3.52, 8.23], [10.07, 1.23, 1.99], [10.66, 7.94, 9.77], [2.32, 8.31, 9.84], [7.1, 7.39, 6.12], [8.1, 1.45, 4.1], [10.02, 10.99, 4.01], [6.24, 6.47, 11.8], [9.34, 10.36, 0.97], [0.3, 7.9, 4.62], [5.42, 2.73, 0.05], [10.79, 6.25, 5.62], [4.13, 5.26, 9.97], [2.03, 0.68, 8.19], [10.19, 11.75, 11.16], [0.55, 3.1, 2.3], [7.86, 5.7, 3.08], [5.67, 1.14, 2.5], [11.75, 4.89, 3.84], [4.52, 9.41, 9.74], [7.42, 7.17, 8.47], [3.71, 1.22, 11.36], [2.68, 4.93, 1.93], [10.99, 6.38, 7.92], [1.58, 1.45, 10.52], [4.3, 11.59, 1.23], [3.87, 10.86, 7.85], [5.14, 6.41, 5.17], [2.91, 9.36, 6.15], [0.61, 9.97, 5.64], [1.1, 5.66, 0.15], [10.98, 8.79, 1.29], [5.46, 7.17, 9.67], [0.65, 11.23, 11.24], [4.61, 4.83, 0.42], [4.73, 3.6, 8.43], [1.97, 5.98, 9.83], [9.97, 2.91, 11.26], [4.36, 7.72, 1.05], [7.15, 7.87, 2.52], [10.36, 1.28, 6.16], [6.83, 10.34, 9.03], [10.25, 8.2, 3.38], [8.43, 5.18, 9.17], [2.74, 11.1, 2.83]]}}, "density": {"method": "It's an input.", "g_per_cm3": 2.49}, "pressure": {"method": "The static pressure at that density, in r²SCAN+rVV10 by our DFT code.", "known_error": "It was within 1.5 GPa of VASP's in 19 films. It depends on the quench, and isn't a prediction of a deposited film's stress.", "gpa": -2.2}, "thermal_conductivity": {"method": "Calculated by the harmonic theory of Allen and Feldman, in r²SCAN+rVV10 without spin, by our plane-wave PAW DFT code. That relaxed the cell's atoms again at its volume, to 0.003 eV/Å, and found its force constants by perturbation theory, at 500 eV and the k-point (¼, ¼, ¼). They were interpolated to 4×4×4 wavevectors. The long-ranged forces of the Born charges are left out in this cell, where the filled and empty levels at that k-point, which may be a defect's, lie within 0.5 eV, and the levels there are smeared by 0.05 eV. A mode's diffusivity sums its couplings to the others by the heat flux, and we gave that sum's delta function a Gaussian's standard deviation of 1.3 meV, which is four spacings of the lower half of the modes. The modes have Bose–Einstein statistics, and the structure is frozen at every temperature. Anharmonicity, the long free paths of sound waves, any electrons' heat and a film's interfaces are left out.", "known_error": "It failed its check, and can read far too low. For 17 films of silicon nitride, silicon and carbon at room temperature, it gave a median 0.7 of the measured value, and 0.4 to 1.0 for eight in ten. It told them apart no better than one constant does. Hydrogenated silicon came out at a third of the measured value, and a bulk diamond-like carbon at under a tenth. Three carbon films read 0.8 to 1.5 at room temperature, and 0.4 to 0.9 at 100 K.", "cautions": ["Some of these results are doubtful; see the notes after them."], "at_300_k_w_per_m_k": 0.8, "along_x_y_and_z_at_300_k_w_per_m_k": [0.845, 0.754, 0.799], "by_temperature_w_per_m_k": {"100 K": 0.424, "150 K": 0.591, "200 K": 0.694, "250 K": 0.758, "300 K": 0.8, "400 K": 0.848, "500 K": 0.873, "600 K": 0.888}, "notes_on_the_results": {"cautions": ["In this cell, halving or doubling the Gaussian changes the value at 100 K by 16%."]}}, "run_times": ["r²SCAN+rVV10 relaxation, perturbation theory and Allen–Feldman sums in our DFT code (100 atoms): 656 s on 16 vCPUs (AMD EPYC)."]}